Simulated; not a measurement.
{"formula": "Ca4GeP4", "space_group": "P4_2/nmc", "property": "point defect", "of": {"defect": "P on Ge's site"}, "method": {"name": "r²SCAN supercell at one k-point, searched from several starting structures in PBEsol, corrected for its size, and set against HSE06's band edges", "program": "VASP 6.6.1, with our DFT code for the band edges and the permittivity, and pydefect 0.10.1 for the correction"}, "notes": ["Only the nearest neighbours are listed, so longer bonds may be left out."], "caution": "Some of these results are doubtful; see the notes after them.", "values": {"host_band_gap_eV": 0.81, "stable_charges": [1, 0], "further_charges_may_be_stable": true, "transition_levels": [{"charges": "+1/0", "above_valence_band_eV": 0.78, "below_conduction_band_eV": 0.03, "kind": "shallow donor"}], "formation_energy_with_fermi_level_at_valence_band_top_eV": {"+1": 0.35, "0": 1.13}, "formation_energy_with_fermi_level_in_mid_gap_eV": 0.76, "growth_for_these_energies": {"favours_the_defect": "most", "chemical_potentials_from_elements_at_0_K_eV": {"P": -0.79, "Ge": 0.0}, "in_equilibrium_with": ["the phases into which the crystal would decompose, in its place", "elemental Ge", "solid CaP from the Materials Project", "solid Ca₃Ge₂P₄ from the Materials Project"]}, "opposite_growth": {"chemical_potentials_from_elements_at_0_K_eV": {"P": -0.87, "Ge": 0.0}, "in_equilibrium_with": ["the phases into which the crystal would decompose, in its place", "elemental Ge", "solid CaP from the Materials Project", "solid Ca₅P₄ (structure by analogy)"], "adds_to_formation_energy_eV": 0.08}}, "structure": {"origin_choice": 2, "cell": {"a": 8.295, "c": 6.191}, "sites": [["Ca", "8g", 0.25, 0.0184, 0.5696], ["Ge", "2a", 0.75, 0.25, 0.75], ["P", "8g", 0.25, 0.517, 0.0369]], "relaxed_in": "r²SCAN", "starting_structure": "a calculated one from the Alexandria database"}, "ground_state": {"method": "r²SCAN", "program": "our DFT code", "energy_above_hull_meV_per_atom": 26, "magnetic_order": "none"}, "notes_on_the_results": {"notes": ["Charges from +1 to −1 were calculated, in a supercell of 54 atoms whose images lie 10.4 Å apart. There, at one mean-value k-point, away from Γ, VASP relaxed ten defect structures with PBEsol, and then, with r²SCAN, the best at each charge that the defect held. A relaxation stops, often at its first step in the second functional, once it is predicted to gain under 4 meV more in the first or 8 meV in the second, and that gain is counted. One that runs out of steps may have up to 50 meV left. The size correction (after Kumagai and Oba) uses a static permittivity of 15.6 to 17.4 by axis, from our DFT code's perturbation theory with r²SCAN. That functional gives this crystal a direct gap of only 0.42 eV, so the permittivity is a rough one, from a coarse k-mesh that avoids the points of high symmetry.", "Aligned by the mean electrostatic potential, HSE06's valence-band top lies 0.26 eV below r²SCAN's, and its conduction-band bottom 0.12 eV above r²SCAN's, whose gap is 0.43 eV with the supercell's settings. Unless it is said below, a deep level stays put while those edges move, so its depth changes by that edge's shift.", "The level (+1/0) is shallow: no deeper state of its electron was found by a search that began in PBEsol, and a hydrogen-like model with a calculated band mass of 0.52 free-electron masses binds it by roughly 0.027 eV.", "At a charge of +1, it has 4 P at 2.20 Å, where Ge had 4 P at 2.34 Å.", "These energies put the crystal 21 meV per atom above its competing phases of other formulas, which is within the functional's error, so it is taken as level with them, which narrows the chemical potentials' range or fixes them.", "At a charge of −1 the extra electrons spread widely from each of the search's usual starting structures that settled in PBEsol, whose conduction band lies too low. So four distorted starting structures were relaxed again at a k-point where that band lies 0.66 eV higher. None gave a settled structure with those electrons localised in the gap. A DX centre isn't ruled out.", "The remaining notes are on the crystal's structure and ground state.", "The crystal lies 26 meV per atom above another structure of this formula, one built by analogy with a form of Ca₄SiP₄, in space group P-43n.", "In r²SCAN, a gap as narrow as this crystal's is often half the real one, or less."], "on_the_method": {"known_error": "This sort of defect wasn't checked systematically, but donors' levels deeper than 0.1 eV were 0.4 eV from measured ones on average, and anion vacancies' 0.6 eV; formation energies were 0.5 eV off for Schottky and Frenkel pairs, nearly all in halides, and a like calculation of neutral oxygen vacancies was 0.8 eV off."}}, "run_times": {"this_property": ["Our DFT code, r²SCAN single point (18 atoms, 24 k-points): 12 s on 4 vCPUs (AMD EPYC).", "Our DFT code, HSE06 single point with band energies (18 atoms, 54 k-points, bands at 2 k-points): 2.9 min on 16 vCPUs (AMD EPYC).", "Our DFT code, r²SCAN single point with band energies (18 atoms, 54 k-points, bands at 4 k-points): 13 s on 4 vCPUs (AMD EPYC).", "Our DFT code, r²SCAN DFPT permittivity and Born charges with their ground state (18 atoms, 36 k-points): 2.4 min on 16 vCPUs (AMD EPYC).", "Our DFT code, r²SCAN DFPT Γ-point phonons with their ground state (18 atoms, 36 k-points): 11 min on 16 vCPUs (AMD EPYC).", "pydefect, finite-size charge corrections, 9 runs: 2 s each on 4 vCPUs (AMD EPYC), summing to 18 s.", "Its runs, timed or not, include those on the perfect crystal, and any on an element, but not those behind its hull of competing phases."]}}